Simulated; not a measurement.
{"formula": "IrSi4P4", "space_group": "P1", "property": "Bader charges", "method": {"name": "r²SCAN, with Bader's analysis of the density", "program": "our DFT code", "known_error": "In our tests on over 100 crystals, our DFT code's and VASP's mean charges of an element differed by 0.01 e in the median, and by about 0.3 e at most, in perchlorates, where our DFT code's match a calculation with all the electrons."}, "notes": ["Sites are numbered by element in the order of the structure's list, and are given only where an element's atoms differ by 0.05 e or more.", "A Bader charge is not an oxidation state: in a salt it's usually smaller, and in an alloy it also counts how the atoms share the space.", "Our own script averages the atoms' charges, and gives any maximum of the density on a bond between two like atoms of a non-metal or metalloid to those atoms.", "Electrons between the atoms, as in an electride, count as an atom's unless the density has a maximum there.", "The values leave out spin–orbit coupling."], "structure": {"cell": {"a": 4.952, "b": 5.688, "c": 6.163, "alpha": 84.43, "beta": 68.28, "gamma": 70.84}, "sites": [["Ir", "1a", 0, 0, 0], ["Si", "1a", 0.2274, 0.3574, 0.4318], ["Si", "1a", 0.3523, 0.5962, 0.8905], ["Si", "1a", 0.6699, 0.776, 0.2339], ["Si", "1a", 0.8393, 0.979, 0.6896], ["P", "1a", 0.1638, 0.0229, 0.3217], ["P", "1a", 0.3381, 0.2366, 0.7597], ["P", "1a", 0.6213, 0.4185, 0.1278], ["P", "1a", 0.7628, 0.648, 0.5737]], "relaxed_in": "r²SCAN", "starting_structure": "a calculated one from the Alexandria database"}, "values": {"mean_charges_e": {"Ir": -0.92, "Si": 1.71, "P": -1.48}, "charges_of_unlike_sites_e": {"Si1": 2.01, "Si2": 1.62, "Si3": 1.58, "Si4": 1.64, "P1": -1.4, "P2": -1.34, "P3": -1.41, "P4": -1.77}, "mean_basin_volumes_Å3": {"Ir": 21.1, "Si": 10.0, "P": 22.8}}, "ground_state": {"method": "r²SCAN", "program": "our DFT code", "energy_above_hull_meV_per_atom": 100, "magnetic_order": "none"}, "run_times": {"this_property": ["Our DFT code, r²SCAN single point with Bader charges (9 atoms, 640 k-points): 18 s on 16 vCPUs (AMD EPYC)."]}}